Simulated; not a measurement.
{"formula": "NaI3O8", "space_group": "P-4", "property": "large polarons", "method": {"name": "r²SCAN, by Fröhlich's model and Feynman's solution of it, from the band masses, the Born charges and the vibrations at Γ", "program": "dft", "known_error": "In our tests on six simple semiconductors and halides, the electrons' coupling lay within 20% of the value that follows from measurements in five (listed by Devreese, arXiv:cond-mat/0004497) and was half of it in CuCl (whose measured phonon we took from memory), and holes, edges of d or f bands and compounds of Pb, Bi or Po weren't tested."}, "notes": ["Spin–orbit coupling is left out. Where an edge is made of the levels of I, other than s levels, it can change that carrier's mass severalfold, and the other values change with the mass.", "Masses are in electron masses, at the polar phonons' energy from each band edge, and α is the Fröhlich coupling. The model leaves out short-range forces, which can trap a carrier whatever its α.", "The remaining notes are on the crystal's structure and ground state.", "The gap in r²SCAN is typically 20 to 30% too narrow, by our tests."], "structure": {"cell": {"a": 8.15, "c": 5.766}, "sites": [["Na", "1a", 0, 0, 0], ["Na", "1c", 0.5, 0.5, 0], ["I", "2g", 0, 0.5, 0.1059], ["I", "4h", 0.23, 0.2482, 0.613], ["O", "4h", 0.0133, 0.2257, 0.6583], ["O", "4h", 0.0891, 0.7343, 0.1412], ["O", "4h", 0.1675, 0.4472, 0.3017], ["O", "4h", 0.2682, 0.4272, 0.7873]], "relaxed_in": "r²SCAN", "starting_structure": "a calculated one from the Materials Project"}, "values": {"electron_frohlich_coupling": null, "electron_polaron_binding_meV": null, "electron_polaron_mass_m_e": null, "hole_frohlich_coupling": 6.92, "hole_polaron_binding_meV": null, "hole_polaron_mass_m_e": null, "mean_longitudinal_polar_phonon_meV": 43}, "ground_state": {"method": "r²SCAN", "program": "dft", "energy_above_hull_meV_per_atom": 0, "magnetic_order": "none"}, "notes_on_the_results": {"notes": ["ε∞ is 3.75 and ε₀ is 14.1, and 1/ε∞ − 1/ε₀, as a mean over directions, is 0.192. The longitudinal polar modes that screen most lie between 15 and 101 meV. One mean stands for them only roughly.", "Electrons, at X: the conductivity mass is 1.4, and α uses ⟨√m⟩² = 1.7. Summed over the polar modes, α is 4.80, and with a mean phonon of 44 meV the length √(ħ/2mω) is 7.1 Å. The polaron is bound by 225 meV, and its mass is 6.4. With the band's anisotropy, the coupling adds to the polaron's mass, to first order, as α = 5.77 would in a round band. By direction and band, the masses run from about 0.88 to 7.4 or more, so one mass stands for them only roughly. The polaron's mass is unsure, since at so strong a coupling it rises steeply with any error in α, and the carrier may trap itself. None of these numbers for the electrons counts as a value, since in r²SCAN another valley at M, or a flat stretch of the band, lies within 0.05 eV of their edge, and the model leaves that out.", "Holes, at R: the conductivity mass is 3.5, and α uses ⟨√m⟩² = 3.6. Summed over the polar modes, α is 6.92, and with a mean phonon of 43 meV the length √(ħ/2mω) is 5.0 Å. The polaron is bound by 348 meV, and its mass is 86. With the band's anisotropy, the coupling adds to the polaron's mass, to first order, as α = 9.09 would in a round band. By direction and band, the masses run from about 1.3 to 19 or more, so one mass stands for them only roughly. The polaron's binding and mass count as no value, since so strongly coupled a carrier may well trap itself and hop, which a large polaron's model doesn't describe. Another valley at X, 0.09 eV further from the gap, is left out.", "Each band within 0.12 eV of an edge is calculated out to 0.4 Å⁻¹ from it, and interpolated smoothly between the calculated directions. The conductivity mass is from the carriers' mean squared speed in those bands, by Boltzmann's weights. Their kT is set to two fifths of the phonons' energy, so that a parabolic band's current would be carried at that energy.", "For the coupling and the range of masses, a band is taken as a parabola in each direction, which understates α and the polaron's mass where it flattens further out. Where it doesn't reach the phonons' energy, the parabola is fitted where it comes nearest to that, and is rough. In the coupling, a split-off band counts by its Boltzmann factor at 300 K, or is left out if it's over 0.04 eV away and flat in some direction. A polaron's mass is the conductivity mass times the factor that Feynman's whole solution gives for the ellipsoid that best fits its band."]}, "run_times": {"this_property": ["r²SCAN DFPT Γ-point phonons, permittivity and Born charges with their ground state (24 atoms, 24 k-points, 96-point k-mesh for the field's response in a reduced basis): 22 min on 16 vCPUs (Intel Xeon).", "r²SCAN single point with band energies, 6 runs (24 atoms, 24 k-points): from 7 s (bands at 23 k-points) to 46 s (bands at 91 k-points) on 16 vCPUs, summing to 2.5 min.", "r²SCAN single point with band energies (24 atoms, 24 k-points, bands at 2 k-points): 24 s on 4 vCPUs (Intel Xeon).", "Together these used 6.5 vCPU-hours."]}}